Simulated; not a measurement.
{"formula": "Co3Pt", "space_group": "C2/m", "property": "magnetic ground state among collinear orders", "method": {"name": "r²SCAN", "program": "dft", "known_error": "On metals of V to Ni other than oxides and halides in our tests, it told rightly whether a magnet has a net moment or is an antiferromagnet in 82 of 96, made strong magnets' net moments 14% too large on average, and gave moments to 13 of 22 that have no magnetic order. Its competing phases and elements may have used any of our builds. Put on one zero, their energies agreed within 0.13 meV per atom in nine of ten, but about one magnetic run in fifty ended in another state."}, "notes": ["The moments are spins alone, and a site's is that within a sphere whose radius is about 0.4 of its atom's shortest bond.", "A label such as Co1 counts that element's sites, in the structure's order.", "The values with spin–orbit coupling rest on a further run, with no atom moved and the spins started along c. All the others leave it out.", "Moments that are too large can reverse the polarisation's sign, as they do in iron.", "r²SCAN puts the magnetic metals Cr, Fe and Co too low in energy beside many of their compounds, so one that has been made can seem unstable, most of all where that element is among its competing phases.", "In our tests r²SCAN made most magnetic metals' net moments too large, a few by over half. A weak moment can be several times too large, and even a large one may not be real."], "caution": "Some of these results are doubtful; see the notes after them.", "structure": {"cell": {"a": 8.483, "b": 2.639, "c": 4.44, "beta": 102.33}, "sites": [["Co", "2a", 0, 0, 0], ["Co", "4i", 0.2555, 0, 0.7737], ["Pt", "2d", 0, 0.5, 0.5]], "relaxed_in": "r²SCAN", "starting_structure": "a calculated one from the Alexandria database"}, "values": {"magnetic_order": "ferromagnetic", "kind_of_order_is_decided_in_this_method": true, "net_moment_μB_per_formula_unit": 6.1, "magnetisation_T": 1.46, "site_moments_μB": {"Co1": 2.01, "Co2": 2.06, "Pt": 0.36}, "spin_polarisation_at_fermi_level_percent": -61, "with_spin_orbit": {"sizes_of_spin_moments_μB": {"Co": 2.04, "Pt": 0.36}, "net_spin_moment_μB_per_formula_unit": 6.09}, "without_it_on_the_same_k_points": {"sizes_of_spin_moments_μB": {"Co": 2.04, "Pt": 0.36}, "net_spin_moment_μB_per_formula_unit": 6.1}, "list_of_orders": [{"order": "parallel spins", "energy_meV_per_magnetic_atom": 0}, {"order": "spins opposed in none of the Co2–Co2 pairs at 2.42 Å, none of the Co1–Co2 pairs at 2.48 Å and all of the Co2–Co2 pairs at 2.75 Å", "energy_meV_per_magnetic_atom": 80}, {"order": "spins opposed in none of the Co2–Co2 pairs at 2.42 Å, half of the Co1–Co2 pairs at 2.48 Å and none of the Co2–Co2 pairs at 2.75 Å", "energy_meV_per_magnetic_atom": 174}, {"order": "spins opposed in all of the Co2–Co2 pairs at 2.42 Å, none of the Co1–Co2 pairs at 2.48 Å and none of the Co2–Co2 pairs at 2.75 Å", "energy_meV_per_magnetic_atom": 253}]}, "measured": ["Measured on Co3Pt (hexagonal, P63/mmc): saturation magnetisation 1.382 T.", "Measured on Co3Pt (hexagonal, P63/mmc): saturation magnetisation 1.4 T.", "Measured on Co3Pt (hexagonal, P63/mmc): saturation magnetisation 1.38 T (298 K)."], "ground_state": {"method": "r²SCAN", "program": "dft", "energy_above_hull_meV_per_atom": 87}, "notes_on_the_results": {"notes": ["By their coarse meshes of k-points, the list's energies can be several meV off.", "The polarisation is averaged over about 0.1 eV, and is negative since it favours the minority spin.", "The crystal lies 87 meV per atom above another structure of this formula, one from the Materials Project in space group P6_3/mmc.", "This is the lowest state found from 16 collinear starts. The list's distances and energies, per Co, are from rougher runs with fewer k-points, on the structure relaxed from parallel spins. With the two compared states relaxed and with the full k-points, the best other state lies 73 meV per Co higher. The list leaves out further states, from +248 up."]}}